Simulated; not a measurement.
{"formula": "Sc3Hf", "space_group": "Imm2", "property": "plasma frequency and Fermi velocity", "method": {"name": "r²SCAN", "program": "The DFT code and BoltzTraP2 26.3.1", "known_error": "In our tests on 28 metals, its plasma frequencies missed the measured ones by 13% in the median and were mostly too high, most of all in the magnets Fe and FeSn, at 1.7 and 2.6 times the measured."}, "notes": ["BoltzTraP2 interpolated the bands from 372 irreducible k-points. The sums over the Fermi surface are at 300 K, without spin–orbit coupling. The plasma frequency is Drude's, unscreened. All electrons are taken to have one mean free path λ, which isn't calculated. Correlations that make electrons heavier are left out.", "These are the figures of the magnetic order that is given, and can change much with that order."], "caution": "The crystal's structure or ground state is in some doubt; see the notes after the results.", "values": {"plasma_frequency_eV": 2.8, "rms_fermi_velocity_1e5_m_per_s": 2.8, "resistivity_times_mean_free_path_1e-16_ohm_m2": 18.1, "lowest_plasma_frequency_eV": 2.39, "highest_plasma_frequency_eV": 3.04, "resistivity_times_mean_free_path_along_best_axis_1e-16_ohm_m2": 15.0, "resistivity_times_mean_free_path_along_worst_axis_1e-16_ohm_m2": 24.1, "spin_polarisation_of_current_percent": 3}, "structure": {"cell": {"a": 3.26, "b": 10.323, "c": 5.694}, "sites": [["Sc", "2a", 0, 0, 0], ["Sc", "4d", 0, 0.2454, 0.3288], ["Hf", "2b", 0, 0.5, 0.9959]], "relaxed_in": "r²SCAN", "starting_structure": "a calculated one from the Alexandria database"}, "ground_state": {"method": "r²SCAN", "program": "dft", "energy_above_hull_meV_per_atom": 38, "magnetic_order": "ferromagnetic"}, "notes_on_the_results": {"notes": ["The plasma frequency is 3.04 eV along a, 2.94 along b and 2.39 along c, with a root mean square of 2.80.", "The resistivity times λ is 15.0 × 10⁻¹⁶ Ω m² along a, 17.3 along b and 24.1 along c, with a harmonic mean of 18.1.", "The mean plasma frequency is 2.02 eV for the majority spin and 1.95 eV for the minority spin, which add in squares. In these sums the two spins have 0.43 and 0.49 states per eV and atom, with root-mean-square velocities of 2.93 and 2.67 × 10⁵ m/s. With one relaxation time, the current's spin polarisation is 3%, in favour of the majority spin.", "The remaining notes are on the crystal's structure and ground state.", "DFT often gives a metal weak moments that the real one lacks, so this one's may not be real."]}, "run_times": {"this_property": ["r²SCAN single point with band energies, 3 runs (4 atoms, 2,304 k-points, spin-polarised): from 43 s (bands at 372 k-points) to 82 s (bands at 135 k-points) on 16 vCPUs, summing to 2.9 min.", "BoltzTraP2, band interpolation and Boltzmann transport, 2 runs (4 atoms): 6 s (10 bands, 135 irreducible k-points) and 6 s (11 bands, 372 irreducible k-points) on 4 vCPUs (AMD EPYC).", "Together these used 48 vCPU-minutes."]}}